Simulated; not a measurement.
{"formula": "La3AuIn3Ge2", "space_group": "P-62m", "property": "plasma frequency and Fermi velocity", "method": {"name": "r²SCAN", "program": "The DFT code and BoltzTraP2 26.3.1", "known_error": "In our tests on 28 metals, its plasma frequencies missed the measured ones by 13% in the median and were mostly too high, most of all in the magnets Fe and FeSn, at 1.7 and 2.6 times the measured."}, "notes": ["BoltzTraP2 interpolated the bands from 96 irreducible k-points. The sums over the Fermi surface are at 300 K, without spin–orbit coupling. The plasma frequency is Drude's, unscreened. All electrons are taken to have one mean free path λ, which isn't calculated. Correlations that make electrons heavier are left out."], "values": {"plasma_frequency_eV": 2.68, "rms_fermi_velocity_1e5_m_per_s": 3.48, "resistivity_times_mean_free_path_1e-16_ohm_m2": 26.5, "lowest_plasma_frequency_eV": 2.24, "highest_plasma_frequency_eV": 2.87, "resistivity_times_mean_free_path_along_best_axis_1e-16_ohm_m2": 25.0, "resistivity_times_mean_free_path_along_worst_axis_1e-16_ohm_m2": 30.2}, "structure": {"cell": {"a": 7.651, "c": 4.531}, "sites": [["La", "3f", 0.4097, 0, 0], ["Au", "1a", 0, 0, 0], ["In", "3g", 0.7579, 0, 0.5], ["Ge", "2d", "1/3", "2/3", 0.5]], "relaxed_in": "r²SCAN", "starting_structure": "a calculated one from the Alexandria database"}, "ground_state": {"method": "r²SCAN", "program": "dft", "energy_above_hull_meV_per_atom": 24, "magnetic_order": "none"}, "notes_on_the_results": {"notes": ["The plasma frequency is 2.87 eV in the ab plane and 2.24 along c, with a root mean square of 2.68. On their own k-mesh, these sums have 0.58 states per eV and atom at the Fermi level.", "The resistivity times λ is 25.0 × 10⁻¹⁶ Ω m² in the ab plane and 30.2 along c, with a harmonic mean of 26.5."]}, "run_times": {"this_property": ["r²SCAN single point with band energies (9 atoms, 225 k-points, bands at 42 k-points): 26 s on 4 vCPUs (AMD EPYC).", "r²SCAN single point with band energies, 2 runs (9 atoms, 225 k-points): 12 s (bands at 96 k-points) and 33 s (bands at 320 k-points) on 16 vCPUs (AMD EPYC).", "BoltzTraP2, band interpolation and Boltzmann transport, 2 runs (9 atoms, 4 bands): 4 s (42 irreducible k-points) and 4 s (96 irreducible k-points) on 4 vCPUs (AMD EPYC).", "Together these used 14 vCPU-minutes."]}}